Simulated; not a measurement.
{"formula": "Ce4AuN4Br3", "space_group": "Amm2", "property": "band gap", "method": {"name": "HSE06, without phonons or spin–orbit coupling, but for the values that name the coupling", "program": "dft", "known_error": "In our three tests on gaps that end in an empty f level, HSE06 without spin–orbit coupling lay 0 to 1.1 eV above the measured optical gap."}, "notes": ["The change that spin–orbit coupling makes to the gap is from HSE06 made self-consistent with it.", "Coordinates of k are in the reciprocal axes of the conventional cell."], "structure": {"cell": {"a": 3.962, "b": 7.938, "c": 15.417}, "sites": [["Ce", "2a", 0, 0, 0], ["Ce", "2a", 0, 0, 0.4997], ["Ce", "4e", 0.5, 0.2494, 0.6463], ["Au", "2a", 0, 0, 0.7538], ["N", "2b", 0.5, 0, 0.0732], ["N", "2b", 0.5, 0, 0.5706], ["N", "4d", 0, 0.2493, 0.5718], ["Br", "2a", 0, 0, 0.2506], ["Br", "4e", 0.5, 0.2389, 0.8891]], "relaxed_in": "r²SCAN", "starting_structure": "a calculated one, made by putting other elements into a structure from the Materials Project or the Crystallography Open Database and relaxing it with the learned potential PET-OMat"}, "values": {"band_gap_eV": 2.1, "gap_type": "direct", "valence_top_at": "zone-boundary point k = (0, 0.5, 0.5)", "conduction_bottom_at": "zone-boundary point k = (0, 0.5, 0.5)", "least_direct_gap_eV": 2.1, "band_gap_with_spin_orbit_eV": 2.02, "gap_type_with_spin_orbit": "indirect, but nearly direct", "least_direct_gap_with_spin_orbit_eV": 2.05}, "ground_state": {"method": "r²SCAN", "program": "dft", "energy_above_hull_meV_per_atom": 55, "band_gap_eV": 1.3, "band_gap_with_spin_orbit_eV": 1.2, "magnetic_order": "none"}, "notes_on_the_results": {"notes": ["The conduction bands are as low at Γ, to within 0.01 eV."]}, "run_times": {"this_property": ["HSE06 single point with band energies, 2 runs (12 atoms): 87 s (32 k-points, bands at 2 k-points) and 4.2 min (64 k-points, bands at 4 k-points) on 16 vCPUs (Intel Xeon).", "HSE06+SOC single point with band energies (12 atoms, 32 k-points, bands at 2 k-points): 10 min on 16 vCPUs (Intel Xeon).", "Together these used 4.2 vCPU-hours."]}}